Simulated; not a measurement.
{"formula": "SrAg2SiSe2S2", "space_group": "C2", "property": "electronic permittivity and Born charges", "method": {"name": "HSE06 perturbation theory, with the ions held, on the structure from r²SCAN", "program": "dft", "known_error": "In our tests of HSE06 on 19 crystals without moments, the electronic permittivity was typically 2% from the measured one, and at worst 35% too low."}, "notes": ["The indices and the reflectance, at normal incidence, hold well below the gap and above the vibrations, and the polarisability is by Clausius and Mossotti's relation. A single permittivity is a mean over directions, and the single index and the reflectance follow from the mean electronic permittivity. The principal indices are listed lowest first, and the birefringence is their spread.", "Tensors have x along a and y in the plane of a and b, and a Born tensor is that of the atom at its site's listed position, with a row for each direction of the field.", "The structure's stability wasn't tested in HSE06.", "The remaining notes are on the crystal's structure and ground state.", "r²SCAN puts Cu's and Ag's filled d levels too high, so such a compound's gap is typically 0.6 to 1.1 eV too narrow, and can close."], "caution": "Some of these results are doubtful; see the notes after them.", "structure": {"cell": {"a": 10.352, "b": 6.9, "c": 7.039, "beta": 131.32}, "sites": [["Ag", "4c", 0.1958, 0, 0.6815], ["Sr", "2a", 0, 1.0045, 0], ["Si", "2b", 0, 0.4922, 0.5], ["Se", "4c", 0.1583, 0.6876, 0.849], ["S", "4c", 0.1621, 0.3183, 0.4833]], "relaxed_in": "r²SCAN", "starting_structure": "a calculated one from the Open Quantum Materials Database"}, "values": {"electronic_permittivity": 5.84, "refractive_index": 2.42, "principal_refractive_indices": [2.289, 2.441, 2.513], "birefringence": 0.224, "reflectance_below_the_gap": 0.172, "electronic_polarisability_Å3_per_formula_unit": 27.8, "electronic_permittivity_tensor": [[5.41, 0, -0.3], [0, 6.32, 0], [-0.3, 0, 5.79]], "born_charges_e": [{"site": "Ag", "mean": 1.13, "tensor": [[0.97, -0.11, -0.34], [0.03, 1.36, 0.11], [-0.36, 0.18, 1.05]]}, {"site": "Sr", "mean": 2.71, "tensor": [[2.95, 0, 0.12], [0, 2.4, 0], [0.13, 0, 2.79]]}, {"site": "Si", "mean": 2.74, "tensor": [[2.69, 0, 0.25], [0, 2.91, 0], [0.23, 0, 2.63]]}, {"site": "Se", "mean": -1.84, "tensor": [[-1.45, 0.25, 0.03], [0.29, -1.93, -0.42], [0.07, -0.23, -2.14]]}, {"site": "S", "mean": -2.01, "tensor": [[-2.33, 0.37, 0.12], [0.59, -2.09, -0.26], [0.11, -0.14, -1.62]]}]}, "ground_state": {"method": "r²SCAN", "program": "dft", "energy_above_hull_meV_per_atom": 22, "magnetic_order": "none"}, "notes_on_the_results": {"notes": ["Those differ slightly, which adds to the error of any difference between the runs, and can by itself fail a check.", "The field's k-mesh was a little too coarse. So HSE06's response is corrected by two thirds of the change that r²SCAN shows from that mesh to a converged one, since HSE06's electronic permittivity changed by about that share in our tests. Uncorrected, the mean electronic permittivity is 5.75.", "Where the gap without exact exchange is narrow or closed, as it is here, HSE06's electronic permittivity can be far off."]}, "run_times": {"this_property": ["HSE06 single point (8 atoms, 45 k-points): 18 s on 16 vCPUs (AMD EPYC).", "HSE06 DFPT permittivity and Born charges with their ground state (8 atoms, 45 k-points): 12 min on 16 vCPUs (AMD EPYC).", "r²SCAN DFPT permittivity and Born charges with their ground state (8 atoms, 45 k-points): 62 s on 16 vCPUs (AMD EPYC).", "r²SCAN DFPT permittivity and Born charges with their ground state (8 atoms, 5×5×5 k-mesh, further k-points of its own for the field's response): 39 s on 16 vCPUs (AMD EPYC).", "Together these used 3.7 vCPU-hours."]}}